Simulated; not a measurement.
{"formula": "YSc2ZrN4", "space_group": "R3m", "property": "orbital make-up of the electronic states", "method": {"name": "r²SCAN, with Löwdin's projections of the states", "program": "our DFT code", "known_error": "In our tests on 61 crystals, our DFT code and VASP agreed within 0.05 eV on a centre and 1 point on a share nine times in ten, but another choice of orbitals often changes a share by 10 to 60% of itself, and typically moves a centre by 0.1 eV, or by 0.3 for an early metal's d and 0.7 for a metal's p."}, "notes": ["Our DFT code projects the states on free atoms' orbitals, made orthogonal by Löwdin's method, and our own script averages over energy, so counts and shares are approximate.", "A shell's centre is the mean energy of the middle 80% of its filled states, over all its element's atoms, and its marks are the means around their 10% and 90% points. Its count includes its share of the bonds, so a formally empty shell has one too.", "What a shell has below the lowest energy that is counted, as in the 2s bands of N, O and F, is left out, so its count can be short.", "Energies are from the Fermi level, and states are counted down to −12 eV. A shell may have gaps between its marks, so its centre is a mean and needn't be a level. Weight in a distant band can pull a mark far out, and the centre too.", "Densities of states are of both spins, and are converged to about 5%, except beside narrow peaks and in dips. Those at the Fermi level are averaged over about 0.1 eV, so beside a steep edge they take in its tail.", "The rest of the states lies in shells that aren't named, such as most elements' outer s, or in no orbital, as between the atoms. Most metals' empty p shells aren't projected on, so their neighbours' counts and shares take in part of that weight.", "The d shells of Y and Sc are wide enough to take in part of the neighbours' states, so their weight in the filled states and at the Fermi level can be too high."], "values": {"filled_shells": {"Y 4d": {"electrons_per_atom": 1.6, "centre_eV": -3.82, "lower_mark_eV": -5.5, "upper_mark_eV": -1.4}, "Sc 3d": {"electrons_per_atom": 1.4, "centre_eV": -3.69, "lower_mark_eV": -5.2, "upper_mark_eV": -1.8}, "Zr 4d": {"electrons_per_atom": 2.3, "centre_eV": -4.38, "lower_mark_eV": -6.0, "upper_mark_eV": -0.9}, "N 2p": {"electrons_per_atom": 4.2, "centre_eV": -4.0, "lower_mark_eV": -5.5, "upper_mark_eV": -2.7}}, "states_at_the_fermi_level_per_eV_per_atom": 0.15, "mean_states_per_eV_per_atom_in_ranges_from_the_fermi_level": {"−1.5 to 0 eV": 0.083, "−0.3 to 0 eV": 0.13, "0 to 0.3 eV": 0.17, "0 to 1.5 eV": 0.26}, "shares_at_the_fermi_level_percent": {"Zr 4d": 33, "Sc 3d": 29, "N 2p": 18, "Y 4d": 17, "the rest": 2}, "states_at_the_fermi_level_per_eV_per_atom_of_its_element": {"Y 4d": 0.21, "Sc 3d": 0.17, "Zr 4d": 0.4, "N 2p": 0.055}}, "structure": {"cell": {"a": 3.259, "c": 32.075}, "sites": [["Y", "3a", 0, 0, 0], ["Sc", "3a", 0, 0, 0.2489], ["Sc", "3a", 0, 0, 0.5029], ["Zr", "3a", 0, 0, 0.754], ["N", "3a", 0, 0, 0.1276], ["N", "3a", 0, 0, 0.3809], ["N", "3a", 0, 0, 0.6221], ["N", "3a", 0, 0, 0.8749]], "relaxed_in": "r²SCAN", "starting_structure": "a calculated one, made by putting other elements into a structure from the Materials Project or the Crystallography Open Database and relaxing it with the learned potential PET-OMat"}, "ground_state": {"method": "r²SCAN", "program": "our DFT code", "energy_above_hull_meV_per_atom": 38, "magnetic_order": "none"}, "notes_on_the_results": {"notes": ["Within 1.5 eV of the Fermi level the density of states, per eV and atom and averaged over about 0.1 eV, is highest (0.34) at the upper end of that range. Within 1.5 eV of the Fermi level it is lowest (0.010) at the lower end of that range."]}, "run_times": {"this_property": ["Our DFT code, r²SCAN single point with density of states (8 atoms, 13×13×13 k-mesh, 23×23×23 k-mesh for the density of states): 52 s on 16 vCPUs (AMD EPYC)."]}}